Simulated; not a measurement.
{"material": "amorphous B₀.₉Al₀.₁O₁.₅ on monolayer WS₂", "family": "amorphous insulators on monolayer channels", "design": {"channel": "WS2", "host": "B", "guest": "Al", "share": 0.1, "nitrogen": 0}, "what": "one periodic stack of amorphous B₀.₉Al₀.₁O₁.₅ and monolayer WS₂, with two interfaces", "formula": "Al6W12B52H8O91S24", "method": "A stack is periodic, with one perfect trigonal prismatic sheet of 12 formula units between the two faces of a film of the insulator. The film was melted and quenched alone by the learned potential PET-MAD, with every mass set to 25 u, and four hydrogens on each face, which extra anions balance (two H₂O in an oxide). Restraints kept it within 21 Å, the anions apart, and each hydrogen on an anion near its face. That potential, with D3's dispersion, laid the sheet on the film and set the stack's height. Then r²SCAN+rVV10 relaxed its atoms for up to about eight steps at Γ, and r²SCAN at one other k-point lined up the sheet and the film's middle by the potentials at their atoms. The insulator's edges are medians over 6 cells of the glass alone, which PET-MAD quenched and r²SCAN relaxed. They are from PBE0 with 1/ε∞ of exact exchange, in one snapshot of PET-MAD's zero-point and 300 K vibrations. The sheet is cut from the 2H crystal, as r²SCAN+rVV10 relaxes that. Its edges are the free sheet's in HSE06, each moved as spin–orbit coupling moves r²SCAN's. The code is our DFT code, but for the crystal, the spin–orbit shifts and the glass's ε∞, which are VASP's.", "check_against_measurements": {"summary": "This method failed its check, against 20 barriers for holes by photoemission on MoS₂ and WS₂ of one or more layers. A change of insulator was 1.31 eV off (root mean square), where 0.5 was allowed and predicting no change gives 1.28. The values were 1.0 eV off, and the worst, one each of TiO₂ and ZnO, 2.5 eV. Three changes of channel on silica were 0.95 eV off, against 0.57. Six conduction edges by internal photoemission were from 0.4 eV too low to 1.4 eV too high. These figures are from before hydrogen was tethered to the anions in the melt. The channel's gap, which the barrier for electrons subtracts, is unchecked, as are the density, the permittivity and the bonds.", "properties": {}}, "caveats": ["The barriers rest on the dipoles of the film's faces, which the potential and the assumed amount of hydrogen set, and the standard errors leave that out. The potential feels no long-range field, and nothing keeps a film unpolarised. So a stack's barriers are for the film's middle, between faces whose own can differ by 2 eV. An insulator that is grown on a sheet may meet it quite differently, and its screening of the sheet's gap isn't included.", "A stack has a gap if r²SCAN gives it over 0.3 eV at its one k-point. The others are averaged in, and the mean is unsound if they are the majority.", "By our own rule, a cell is partly crystallised if its cations' strongest Bragg peak is over half a perfect crystal's. Glassy ones have 0.15 to 0.4 of it, and some lie between.", "The hybrid's gaps of these glasses can miss those of real films by about 2 eV either way. Silica's is 9.9 eV against a measured 8.9 (Afanas'ev and Stesmans, 2000).", "The quick quench leaves defects in some films, such as molecules of water, or silicon with under four anions."], "this_stack": {"electron_barrier_ev": 1.498, "hole_barrier_ev": 6.445, "r2scan_gap_at_one_k_point_ev": 2.459}, "mean_of_all_stacks": {"electron_barrier_ev": 3.045, "hole_barrier_ev": 4.897, "percent_with_a_gap": 100.0}, "partly_crystallised": false, "strongest_bragg_peak_of_the_cations": 0.152, "closest_pair_across_without_hydrogen": {"atoms": "S–O", "angstrom": 2.89}, "hydrogens_on_no_anion": 0, "oxygens_with_two_or_more_hydrogens": 2, "quench_ps": 15.0, "structure_from_learned_potential": {"lattice_angstrom": [[10.97, 0.0, 0.0], [-5.485, 9.5, 0.0], [0.0, 0.0, 26.123]], "sites_fractional": [["W", 0.1805, 0.652, 0.0514], ["S", 0.8476, 0.3182, 0.9918], ["S", 0.8457, 0.3186, 0.1112], ["W", 0.3469, 0.9858, 0.0516], ["S", 0.0142, 0.6529, 0.9918], ["S", 0.0135, 0.6508, 0.1112], ["W", 0.1819, 0.1519, 0.053], ["S", 0.8485, 0.819, 0.9919], ["S", 0.8463, 0.8179, 0.1117], ["W", 0.3474, 0.4858, 0.0516], ["S", 0.0162, 0.1513, 0.9944], ["S", 0.0135, 0.1517, 0.1124], ["W", 0.5133, 0.8185, 0.0511], ["S", 0.1796, 0.4842, 0.9918], ["S", 0.1807, 0.4861, 0.1116], ["W", 0.5138, 0.3193, 0.0511], ["S", 0.1793, 0.9851, 0.9927], ["S", 0.1808, 0.9845, 0.1124], ["W", 0.6806, 0.6521, 0.0513], ["S", 0.3457, 0.3181, 0.992], ["S", 0.3488, 0.3204, 0.1119], ["W", 0.8477, 0.9845, 0.0519], ["S", 0.514, 0.6524, 0.9912], ["S", 0.5147, 0.6534, 0.1111], ["W", 0.6796, 0.1521, 0.0512], ["S", 0.3467, 0.8194, 0.9914], ["S", 0.3476, 0.8194, 0.1111], ["W", 0.8471, 0.4856, 0.0511], ["S", 0.513, 0.152, 0.9913], ["S", 0.5137, 0.1532, 0.1108], ["W", 0.0137, 0.8181, 0.0522], ["S", 0.681, 0.4862, 0.9912], ["S", 0.681, 0.4858, 0.1109], ["W", 0.0141, 0.3186, 0.0522], ["S", 0.6814, 0.9858, 0.9915], ["S", 0.6806, 0.9853, 0.1103], ["B", 0.7463, 0.1477, 0.8081], ["O", 0.9317, 0.3715, 0.4589], ["B", 0.3009, 0.8725, 0.8583], ["B", 0.6432, 0.7823, 0.8548], ["O", 0.0932, 0.8179, 0.5896], ["O", 0.9881, 0.1807, 0.897], ["O", 0.9754, 0.1868, 0.6767], ["B", 0.0973, 0.2142, 0.7013], ["O", 0.5083, 0.8865, 0.7106], ["O", 0.5936, 0.6447, 0.8495], ["O", 0.6651, 0.4731, 0.5389], ["B", 0.7625, 0.5123, 0.5765], ["O", 0.1287, 0.7035, 0.7437], ["B", 0.4845, 0.5611, 0.81], ["O", 0.2217, 0.0747, 0.2617], ["O", 0.4251, 0.4094, 0.8156], ["O", 0.2724, 0.5143, 0.5966], ["B", 0.4061, 0.4433, 0.2973], ["O", 0.8865, 0.1372, 0.8022], ["B", 0.4805, 0.4747, 0.4379], ["O", 0.371, 0.5961, 0.8159], ["O", 0.3316, 0.4814, 0.3284], ["O", 0.3669, 0.9201, 0.5703], ["B", 0.5823, 0.529, 0.7301], ["O", 0.2171, 0.5229, 0.3972], ["O", 0.4277, 0.1037, 0.303], ["B", 0.0519, 0.9719, 0.514], ["B", 0.9382, 0.6198, 0.3355], ["O", 0.2771, 0.1282, 0.8875], ["B", 0.7623, 0.2915, 0.6055], ["O", 0.6925, 0.2035, 0.5656], ["O", 0.648, 0.0668, 0.768], ["O", 0.547, 0.5218, 0.2923], ["O", 0.9757, 0.0287, 0.4872], ["O", 0.3316, 0.9463, 0.2335], ["O", 0.1825, 0.2811, 0.564], ["O", 0.2805, 0.7408, 0.8462], ["B", 0.3302, 0.0903, 0.7402], ["B", 0.7324, 0.8537, 0.6866], ["O", 0.2757, 0.9495, 0.7514], ["O", 0.3546, 0.4138, 0.413], ["O", 0.5026, 0.3857, 0.7332], ["O", 0.5299, 0.8264, 0.8499], ["B", 0.4512, 0.931, 0.2369], ["B", 0.4968, 0.7928, 0.6738], ["B", 0.3966, 0.7843, 0.315], ["O", 0.0101, 0.6261, 0.3795], ["B", 0.6399, 0.7488, 0.4475], ["O", 0.3565, 0.1811, 0.7794], ["O", 0.9103, 0.1465, 0.3162], ["B", 0.2677, 0.6223, 0.6216], ["O", 0.8961, 0.5097, 0.7615], ["O", 0.2034, 0.187, 0.3379], ["B", 0.1729, 0.0106, 0.864], ["O", 0.8416, 0.6546, 0.5886], ["O", 0.9987, 0.7699, 0.2153], ["Al", 0.1876, 0.6574, 0.3804], ["Al", 0.8121, 0.9282, 0.5256], ["O", 0.2087, 0.8466, 0.6684], ["O", 0.2608, 0.7438, 0.3233], ["Al", 0.2333, 0.9381, 0.5405], ["O", 0.5731, 0.6141, 0.4296], ["B", 0.3844, 0.7114, 0.8361], ["B", 0.4525, 0.977, 0.5296], ["B", 0.9861, 0.628, 0.7355], ["B", 0.3016, 0.1934, 0.659], ["O", 0.3021, 0.0697, 0.3851], ["B", 0.9228, 0.285, 0.4202], ["O", 0.9671, 0.1886, 0.428], ["O", 0.9123, 0.5156, 0.3016], ["O", 0.0966, 0.2169, 0.7532], ["O", 0.335, 0.3222, 0.2673], ["B", 0.8455, 0.0065, 0.3284], ["O", 0.1891, 0.8909, 0.8633], ["O", 0.7014, 0.9353, 0.3284], ["B", 0.6944, 0.0846, 0.5501], ["Al", 0.0305, 0.7401, 0.4404], ["B", 0.0304, 0.1199, 0.4443], ["B", 0.9519, 0.7784, 0.5787], ["O", 0.7176, 0.6053, 0.2289], ["O", 0.1847, 0.0749, 0.5404], ["O", 0.6864, 0.0807, 0.8569], ["O", 0.4628, 0.8413, 0.2694], ["O", 0.7838, 0.4248, 0.6071], ["Al", 0.9247, 0.0423, 0.854], ["O", 0.5596, 0.0152, 0.2058], ["B", 0.2143, 0.1306, 0.3816], ["O", 0.6858, 0.7823, 0.4961], ["O", 0.9375, 0.6864, 0.7], ["B", 0.3026, 0.4771, 0.3798], ["O", 0.0334, 0.3463, 0.6062], ["B", 0.9192, 0.8254, 0.3587], ["O", 0.6712, 0.398, 0.2771], ["O", 0.9214, 0.9416, 0.3375], ["O", 0.5126, 0.3912, 0.4673], ["B", 0.8179, 0.6931, 0.6922], ["B", 0.2073, 0.8335, 0.721], ["B", 0.9922, 0.2394, 0.7725], ["O", 0.0532, 0.9972, 0.8448], ["O", 0.4837, 0.0281, 0.3825], ["O", 0.5801, 0.9918, 0.521], ["O", 0.9463, 0.5913, 0.4796], ["O", 0.3843, 0.0161, 0.4924], ["O", 0.7469, 0.9477, 0.7234], ["O", 0.4386, 0.9804, 0.8652], ["O", 0.6134, 0.7888, 0.6566], ["O", 0.3295, 0.2018, 0.6069], ["B", 0.857, 0.2341, 0.3262], ["O", 0.8671, 0.2905, 0.3742], ["O", 0.6666, 0.8541, 0.4131], ["O", 0.7841, 0.2922, 0.8059], ["B", 0.4268, 0.3276, 0.7772], ["O", 0.7706, 0.884, 0.8648], ["O", 0.8665, 0.6523, 0.8901], ["B", 0.5554, 0.9712, 0.8577], ["B", 0.8909, 0.3882, 0.7772], ["O", 0.5577, 0.6142, 0.7603], ["O", 0.8984, 0.7175, 0.3253], ["O", 0.2128, 0.2409, 0.6736], ["O", 0.3676, 0.7044, 0.6549], ["O", 0.9501, 0.823, 0.4082], ["B", 0.2511, 0.1954, 0.2886], ["B", 0.4157, 0.0743, 0.353], ["B", 0.6369, 0.4196, 0.4903], ["O", 0.8392, 0.8244, 0.6802], ["O", 0.2182, 0.7896, 0.4283], ["O", 0.6887, 0.578, 0.6947], ["Al", 0.3503, 0.9642, 0.429], ["O", 0.7972, 0.0548, 0.5588], ["O", 0.8115, 0.2442, 0.6446], ["O", 0.7931, 0.2705, 0.2889], ["B", 0.6483, 0.5084, 0.2655], ["O", 0.3506, 0.129, 0.6892], ["O", 0.0959, 0.8806, 0.4919], ["O", 0.1583, 0.6485, 0.6122], ["B", 0.7905, 0.3947, 0.2889], ["O", 0.7248, 0.3863, 0.4648], ["B", 0.8699, 0.4535, 0.4674], ["B", 0.1646, 0.3808, 0.59], ["O", 0.9958, 0.3615, 0.7606], ["O", 0.4719, 0.7713, 0.3555], ["B", 0.1548, 0.7644, 0.6275], ["B", 0.2344, 0.1953, 0.5719], ["B", 0.3242, 0.0399, 0.2648], ["O", 0.9392, 0.8867, 0.5549], ["B", 0.6124, 0.8502, 0.3653], ["B", 0.9414, 0.2571, 0.6421], ["O", 0.1466, 0.1224, 0.4256], ["B", 0.637, 0.9707, 0.7344], ["H", 0.985, 0.8113, 0.2457], ["H", 0.8087, 0.6198, 0.2183], ["H", 0.6417, 0.0077, 0.213], ["H", 0.0945, 0.7897, 0.2174], ["H", 0.932, 0.2244, 0.9017], ["H", 0.27, 0.2108, 0.8808], ["H", 0.9487, 0.7272, 0.8737], ["H", 0.7871, 0.6468, 0.872]]}, "structure_after_r2scan": {"lattice_angstrom": [[10.97, 0.0, 0.0], [-5.485, 9.5, 0.0], [0.0, 0.0, 26.123]], "sites_fractional": [["W", 0.2598, 0.6569, 0.0518], ["S", 0.9269, 0.3247, 0.993], ["S", 0.9264, 0.3243, 0.1126], ["W", 0.4266, 0.9908, 0.0525], ["S", 0.0928, 0.6574, 0.9919], ["S", 0.0942, 0.6576, 0.112], ["W", 0.2603, 0.1573, 0.0529], ["S", 0.9268, 0.8247, 0.9917], ["S", 0.926, 0.8239, 0.112], ["W", 0.4265, 0.4905, 0.0522], ["S", 0.095, 0.1577, 0.993], ["S", 0.0933, 0.1571, 0.113], ["W", 0.5928, 0.8234, 0.0525], ["S", 0.2594, 0.4897, 0.992], ["S", 0.2602, 0.491, 0.1123], ["W", 0.5934, 0.3246, 0.0522], ["S", 0.2605, 0.9911, 0.9925], ["S", 0.2595, 0.9899, 0.1126], ["W", 0.7598, 0.6575, 0.0519], ["S", 0.426, 0.3234, 0.9922], ["S", 0.4273, 0.3247, 0.1126], ["W", 0.9272, 0.9911, 0.0522], ["S", 0.5929, 0.6572, 0.9919], ["S", 0.5931, 0.6569, 0.1122], ["W", 0.7593, 0.1574, 0.0527], ["S", 0.4269, 0.8244, 0.992], ["S", 0.4253, 0.8228, 0.1121], ["W", 0.9262, 0.4911, 0.0523], ["S", 0.5933, 0.1575, 0.9922], ["S", 0.5928, 0.1588, 0.1122], ["W", 0.0932, 0.8243, 0.0521], ["S", 0.7599, 0.4908, 0.992], ["S", 0.76, 0.4914, 0.1124], ["W", 0.0934, 0.3236, 0.0526], ["S", 0.759, 0.9902, 0.9928], ["S", 0.7605, 0.9904, 0.1122], ["B", 0.7037, 0.1383, 0.8121], ["O", 0.9347, 0.3802, 0.4565], ["B", 0.2556, 0.8629, 0.8578], ["B", 0.5976, 0.7721, 0.8533], ["O", 0.0698, 0.817, 0.5906], ["O", 0.9435, 0.1587, 0.9026], ["O", 0.9208, 0.1589, 0.6757], ["B", 0.0414, 0.1835, 0.7012], ["O", 0.4603, 0.8666, 0.7189], ["O", 0.5485, 0.6361, 0.8442], ["O", 0.6567, 0.4775, 0.5326], ["B", 0.7466, 0.5167, 0.5727], ["O", 0.0786, 0.6888, 0.746], ["B", 0.4392, 0.5551, 0.8056], ["O", 0.2559, 0.0839, 0.2636], ["O", 0.3788, 0.4032, 0.8115], ["O", 0.2415, 0.5066, 0.6008], ["B", 0.4098, 0.4545, 0.2955], ["O", 0.8433, 0.1265, 0.8058], ["B", 0.4774, 0.4807, 0.4336], ["O", 0.3275, 0.5921, 0.8105], ["O", 0.3299, 0.4909, 0.3251], ["O", 0.3437, 0.9154, 0.5771], ["B", 0.5315, 0.5151, 0.7255], ["O", 0.2157, 0.5353, 0.3937], ["O", 0.4553, 0.1137, 0.3099], ["B", 0.0434, 0.9771, 0.5134], ["B", 0.9392, 0.6352, 0.3341], ["O", 0.2265, 0.1149, 0.8884], ["B", 0.7409, 0.2936, 0.6002], ["O", 0.6809, 0.2121, 0.5577], ["O", 0.607, 0.0582, 0.771], ["O", 0.5496, 0.5402, 0.2908], ["O", 0.9711, 0.0342, 0.4844], ["O", 0.389, 0.9811, 0.2335], ["O", 0.1557, 0.2779, 0.5652], ["O", 0.2363, 0.7329, 0.8436], ["B", 0.2845, 0.0758, 0.7422], ["B", 0.6834, 0.8386, 0.6899], ["O", 0.2288, 0.9356, 0.7546], ["O", 0.351, 0.4235, 0.4095], ["O", 0.4439, 0.3718, 0.7278], ["O", 0.4849, 0.8172, 0.8488], ["B", 0.4905, 0.9408, 0.2372], ["B", 0.4474, 0.7743, 0.6816], ["B", 0.4082, 0.7957, 0.3157], ["O", 0.0191, 0.6492, 0.3771], ["B", 0.6381, 0.7535, 0.4479], ["O", 0.3099, 0.1717, 0.7792], ["O", 0.915, 0.1615, 0.3125], ["B", 0.2299, 0.6098, 0.6266], ["O", 0.8458, 0.4903, 0.7582], ["O", 0.2107, 0.1867, 0.3371], ["B", 0.1256, 0.999, 0.8636], ["O", 0.8185, 0.6584, 0.5861], ["O", 0.0269, 0.7534, 0.2265], ["Al", 0.1939, 0.6762, 0.3792], ["Al", 0.805, 0.9376, 0.5222], ["O", 0.1683, 0.8317, 0.6717], ["O", 0.2763, 0.7692, 0.3243], ["Al", 0.2171, 0.9396, 0.5447], ["O", 0.5695, 0.6213, 0.4282], ["B", 0.3407, 0.7049, 0.8334], ["B", 0.4335, 0.9703, 0.5376], ["B", 0.9372, 0.6127, 0.7356], ["B", 0.2611, 0.1782, 0.6615], ["O", 0.3153, 0.0836, 0.389], ["B", 0.9267, 0.2946, 0.4175], ["O", 0.9727, 0.1989, 0.4248], ["O", 0.9138, 0.5269, 0.3027], ["O", 0.0449, 0.1961, 0.7525], ["O", 0.3468, 0.3288, 0.2684], ["B", 0.8484, 0.0241, 0.3281], ["O", 0.1434, 0.8804, 0.862], ["O", 0.7055, 0.9624, 0.3333], ["B", 0.682, 0.0894, 0.5472], ["Al", 0.0311, 0.7514, 0.4387], ["B", 0.0321, 0.1273, 0.442], ["B", 0.9315, 0.7818, 0.5781], ["O", 0.73, 0.63, 0.231], ["O", 0.1719, 0.0792, 0.5422], ["O", 0.6411, 0.0701, 0.8599], ["O", 0.4764, 0.8376, 0.2701], ["O", 0.7669, 0.4286, 0.6033], ["Al", 0.8802, 0.0281, 0.8572], ["O", 0.6057, 0.0086, 0.2076], ["B", 0.2228, 0.1378, 0.3823], ["O", 0.6784, 0.7834, 0.4972], ["O", 0.8924, 0.6752, 0.6998], ["B", 0.2999, 0.4879, 0.376], ["O", 0.005, 0.3368, 0.6108], ["B", 0.9165, 0.837, 0.3582], ["O", 0.6735, 0.4156, 0.2772], ["O", 0.9178, 0.9527, 0.3369], ["O", 0.5117, 0.3937, 0.4595], ["B", 0.771, 0.6781, 0.6917], ["B", 0.1615, 0.8188, 0.7247], ["B", 0.9432, 0.222, 0.7731], ["O", 0.0074, 0.9853, 0.8422], ["O", 0.4962, 0.0403, 0.3926], ["O", 0.5579, 0.9767, 0.5301], ["O", 0.9438, 0.599, 0.476], ["O", 0.3741, 0.0171, 0.4993], ["O", 0.7004, 0.9312, 0.7276], ["O", 0.3929, 0.9701, 0.8664], ["O", 0.5631, 0.7764, 0.6602], ["O", 0.3071, 0.2089, 0.6107], ["B", 0.8601, 0.2478, 0.3231], ["O", 0.8701, 0.3008, 0.3719], ["O", 0.6743, 0.8647, 0.415], ["O", 0.7431, 0.2829, 0.809], ["B", 0.3762, 0.3179, 0.7743], ["O", 0.7237, 0.8714, 0.8661], ["O", 0.841, 0.6379, 0.8714], ["B", 0.5096, 0.9608, 0.8593], ["B", 0.8432, 0.3725, 0.7768], ["O", 0.5114, 0.6044, 0.7548], ["O", 0.8879, 0.7244, 0.3264], ["O", 0.151, 0.1991, 0.6721], ["O", 0.3157, 0.6823, 0.665], ["O", 0.9537, 0.8387, 0.4075], ["B", 0.2693, 0.2, 0.289], ["B", 0.4344, 0.0859, 0.3595], ["B", 0.6343, 0.4234, 0.4843], ["O", 0.7894, 0.8093, 0.6811], ["O", 0.2206, 0.801, 0.4301], ["O", 0.6431, 0.5598, 0.6921], ["Al", 0.3525, 0.975, 0.4345], ["O", 0.7945, 0.0724, 0.5507], ["O", 0.7742, 0.2352, 0.6403], ["O", 0.7944, 0.2851, 0.2871], ["B", 0.6549, 0.529, 0.2652], ["O", 0.3075, 0.1103, 0.6907], ["O", 0.0882, 0.8854, 0.493], ["O", 0.127, 0.6418, 0.6122], ["B", 0.7916, 0.4094, 0.2881], ["O", 0.7256, 0.392, 0.4604], ["B", 0.871, 0.461, 0.464], ["B", 0.135, 0.3732, 0.5934], ["O", 0.9436, 0.3408, 0.7579], ["O", 0.4792, 0.7827, 0.3583], ["B", 0.1225, 0.7558, 0.6295], ["B", 0.2137, 0.1981, 0.5744], ["B", 0.3642, 0.057, 0.2674], ["O", 0.9264, 0.8935, 0.5538], ["B", 0.6186, 0.8668, 0.3681], ["B", 0.9013, 0.2413, 0.6423], ["O", 0.151, 0.131, 0.4254], ["B", 0.5921, 0.956, 0.7399], ["H", 0.0524, 0.8512, 0.225], ["H", 0.823, 0.6471, 0.2219], ["H", 0.669, 0.972, 0.2104], ["H", 0.0788, 0.7426, 0.1983], ["H", 0.8854, 0.1988, 0.9107], ["H", 0.2111, 0.1938, 0.8856], ["H", 0.9227, 0.7278, 0.8635], ["H", 0.7611, 0.6496, 0.8641]]}, "definitions": "The barrier for holes is the channel's valence edge less the insulator's, and that for electrons is the insulator's conduction edge less the channel's. By our own rule, the glass's valence edge passes over one filled level for every 20 anions, which in oxides usually puts it 0.2 to 0.7 eV under the highest, and with nitrogen can put it further. Its conduction edge passes over up to as many empty levels that are spread over fewer than ten atoms.", "run_times": ["r²SCAN and HSE06 on the channel in our DFT code, 2 runs (3 to 12 atoms): 22 to 28 s each on 16 vCPUs (AMD EPYC, Intel Xeon).", "melt, quench and vibrations of the glass with PET-MAD, 6 runs (130 atoms): 1,109 to 1,446 s each on 4 vCPUs (Intel Xeon).", "r²SCAN relaxation of the glass in our DFT code, 6 runs (130 atoms): 233 to 2,054 s each on 16 vCPUs (AMD EPYC, Intel Xeon).", "levels of the glass in our DFT code, once with HSE06 and twice with dielectric-dependent PBE0, 6 runs (130 atoms): 219 to 491 s each on 16 vCPUs (AMD EPYC, Intel Xeon).", "melt and quench of the film with PET-MAD, 16 runs (157 atoms): 1,131 to 3,409 s each on 4 vCPUs (AMD EPYC, Intel Xeon).", "relaxation of the sheet on the film with PET-MAD and D3, 16 runs (193 atoms): 766 to 889 s each on 4 vCPUs (AMD EPYC).", "r²SCAN+rVV10 relaxation of the stack in our DFT code, 16 runs (193 atoms): 57 to 166 s each on 16 vCPUs (AMD EPYC, Intel Xeon)."]}